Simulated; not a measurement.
{"formula": "C15H11Cl2N3O2S", "space_group": "P-1", "property": "refractive index and optical absorption", "method": {"name": "r²SCAN+rVV10 by independent particles, moved to HSE06's gap, without excitons, local fields, phonons or spin–orbit coupling", "program": "dft", "known_error": "In our tests on three crystals of molecules or rare-gas atoms the refractive index was 6 to 9% too high, partly because their relaxed cells are denser than the measured ones."}, "notes": ["Local fields, which are strong in a molecule or a molecular ion, would lower the index most along its bonds, and can halve the birefringence, though they hardly changed a carbonate's.", "The onsets rest on HSE06's gap, which is too narrow in such crystals, and leave out excitons, which lower a real edge and so take back much of that error, or reverse it. In our two tests, that gap lay 0.3 and 0.4 eV above the measured edge of absorption.", "Coordinates of k are in the reciprocal axes of the conventional cell.", "The remaining notes are on the crystal's structure and ground state.", "In a crystal of molecules, the gap in r²SCAN+rVV10 was typically 35 to 45% narrower than by G₀W₀ in our tests."], "values": {"refractive_index_at_long_wavelengths": 1.82, "electronic_permittivity": 3.32, "refractive_index_at_589_nm": 1.89, "refractive_index_at_589_nm_by_polarisation": {"at 25° from b": 1.66, "at 15° from c": 1.92, "at 25° from a": 2.05}, "birefringence_at_long_wavelengths": 0.339, "birefringence_at_589_nm": 0.393, "abbe_number": 17, "onset_of_direct_absorption_at_1_per_μm_eV": 3.74, "onset_above_band_gap_eV": 0.06, "onset_of_direct_absorption_at_10_per_μm_eV": 3.74, "direct_absorption_at_589_nm_per_μm": 0, "efficiency_of_an_ideal_solar_cell_0.5_μm_thick_by_direct_absorption_percent": 0.4}, "structure": {"cell": {"a": 7.451, "b": 10.027, "c": 11.795, "alpha": 111.1, "beta": 104.8, "gamma": 95.5}, "sites": [["C", "2i", 0.0084, 0.2749, 0.3057], ["C", "2i", 0.0206, 0.829, 0.9204], ["C", "2i", 0.084, 0.6593, 0.3177], ["C", "2i", 0.0958, 0.8112, 0.8209], ["C", "2i", 0.1667, 0.2366, 0.1076], ["C", "2i", 0.1925, 0.505, 0.865], ["C", "2i", 0.1961, 0.3389, 0.3329], ["C", "2i", 0.27, 0.7518, 0.3417], ["C", "2i", 0.2787, 0.8694, 0.3053], ["C", "2i", 0.2767, 0.3193, 0.2347], ["C", "2i", 0.3822, 0.0833, 0.6233], ["C", "2i", 0.3879, 0.1968, 0.5819], ["C", "2i", 0.4388, 0.7221, 0.4022], ["C", "2i", 0.4508, 0.9525, 0.3225], ["C", "2i", 0.479, 0.3868, 0.2709], ["H", "2i", 0.0552, 0.71, 0.6187], ["H", "2i", 0.0599, 0.5814, 0.1259], ["H", "2i", 0.1067, 0.8954, 0.018], ["H", "2i", 0.214, 0.4634, 0.6865], ["H", "2i", 0.2275, 0.2188, 0.0303], ["H", "2i", 0.281, 0.4064, 0.4309], ["H", "2i", 0.2473, 0.019, 0.6104], ["H", "2i", 0.2569, 0.2205, 0.5353], ["H", "2i", 0.4325, 0.637, 0.4383], ["H", "2i", 0.4535, 0.0454, 0.2962], ["H", "2i", 0.4415, 0.4311, 0.1059], ["O", "2i", 0.0228, 0.6553, 0.4036], ["O", "2i", 0.4053, 0.5842, 0.624], ["N", "2i", 0.0102, 0.4215, 0.8103], ["N", "2i", 0.2841, 0.5083, 0.783], ["N", "2i", 0.4663, 0.5837, 0.8212], ["S", "2i", 0.2865, 0.5933, 0.0246], ["Cl", "2i", 0.0698, 0.9211, 0.2474], ["Cl", "2i", 0.3243, 0.9055, 0.8573]], "relaxed_in": "r²SCAN+rVV10", "starting_structure": "a measured one from the Crystallography Open Database"}, "ground_state": {"method": "r²SCAN+rVV10", "program": "dft", "energy_above_hull_meV_per_atom": 304, "magnetic_order": "none"}, "notes_on_the_results": {"notes": ["Every transition is moved up by 0.78 eV, which makes the least direct gap 3.74 eV, as in HSE06. The band gap in HSE06 is 3.69 eV, and without phonons nothing is absorbed between the two.", "The transition across r²SCAN+rVV10's least direct gap, at the zone-boundary point k = (0, 0, 0.5), is forbidden or nearly so: its Kane energy 2|p|²/m is under 0.01 eV. The first transition at that point whose mean Kane energy is 1 eV or more lies 1.14 eV higher. But absorption is strong just above that gap, so the transition across the least direct gap doesn't describe the edge.", "Some polarisation reaches 1 per μm at 3.74 eV, and at 4.24 eV all of them do, a spread of 0.49 eV. The first polarisation lies at 19° from c and the last at 17° from b, 84° apart. In between, the strongest absorption falls back to 0.01 per μm, at 3.97 eV.", "Up to 11 eV, the mean ε₂, smoothed by 0.1 eV, has peaks of 3.1 at 5.0 eV, 4.5 at 5.7 eV, 1.3 at 8.0 eV and 2.1 at 10.4 eV.", "The remaining notes are on the crystal's structure and ground state.", "Its volume ends 5% smaller than in the measured structure from which it began. The calculation leaves out thermal and zero-point expansion."]}, "run_times": {"this_property": ["HSE06 single point with band energies (68 atoms, 12 k-points, bands at 7 k-points): 49 s on 32 vCPUs (Intel Xeon).", "r²SCAN+rVV10 single point with independent-particle optics (68 atoms, 36 k-points, 296 bands, k·p interpolation between the k-points): 1.7 min on 16 vCPUs (Intel Xeon).", "r²SCAN+rVV10 single point with independent-particle optics (68 atoms, 36 k-points, 1 k-point for the optics, 99 empty bands): 54 s on 16 vCPUs (Intel Xeon).", "Together these used 68 vCPU-minutes."]}}